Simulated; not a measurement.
{"step": "Co(iPr-amd)2* → Co(CH3CH(CH2)NC(CH3)NCH(CH3)CH3)(iPr-amd)* + H*", "covered_by": "N(CH3)2*, 3 in the cell, or 1.9 a nm²", "abbreviations": {"iPr-amd": "N,N'-diisopropylacetamidinate, C8H17N2"}, "face": "CoSi(100)", "about": "Part of a network of reactions for the thermal atomic layer deposition of CoSi on itself. The slab was cut from the crystal at rev-vdW-DF2's lattice (a = 4.419 Å), and is 7.5 Å thick, with its lowest 50% of atoms held and Co and Si outermost. In rev-vdW-DF2 it had the lowest surface energy, by only 1 to 3%, of 29 endings of 6 low-index faces that aren't polar, each in its smallest cell, at chemical potentials midway between those of the film's equilibria with its two neighbouring solids. In rev-vdW-DF2's tests of this slab with Cl, CO and an adatom, a finer k-mesh than the energies' moved an energy of adsorption by up to 0.008 eV (0.5%), a wider cell (where the site was the same) by 0.005 eV (0.3%), and more held layers by 0.01 eV (0.7%), where the percentages are of those energies' mean size. The clean slab has no moment in rev-vdW-DF2, but r²SCAN+rVV10 has a magnetic state that is 20 meV an atom lower, which isn't used.", "method": "Plane-wave PAW DFT in our DFT code. rev-vdW-DF2 made the structures and vibrations, from starts that learned potentials proposed, and r²SCAN+rVV10, optB88-vdW and RPBE are single points on those structures. optB88-vdW is close kin to rev-vdW-DF2, so their agreement shows little. RPBE has no dispersion, so it binds large fragments too weakly, to the slab and to each other. A star marks what is adsorbed. Energies are electronic, with no zero-point energy unless they say so. PET-MAD ran with D3 dispersion. The slab is Co64Si64, with its lowest 64 atoms held, in a cell of 1.56 nm² by 27.5 Å, with a dipole correction. Its k-mesh is 2×2 shifted for structures and 2×2 shifted for energies, which are extrapolated from a Gaussian smearing of 0.2 eV. Each energy had a search for lower electronic states. rev-vdW-DF2's also tested for a magnet, and the other methods have spin only where it found one. In a bond or a structure the slab's atoms are marked (s) and the layer's (l), and z is from the slab's highest atom under the layer alone. Atoms count as bonded within 1.22 times the sum of their covalent radii plus 0.1 Å, and hollows of different stacking aren't told apart. Wavenumbers are with the slab held still, so by the reduced mass the stretch of a bond to one of its atoms is too low, by up to about half where that atom is much the lighter. The layer is held still too, so the stretch of a heavy atom's bond to one of its light atoms can be several times too low. The layer's copies are spectators, and whatever the equation names is added to them. Every structure has that same count, which stay whole on the slab but are arranged anew, and its energy is taken against the layer alone, as its own search arranged it, which needn't be the lowest way. What is added can squeeze the spectators into the rest of a small cell, which can cost more than on a wide face at this coverage. Only a metal atom that is added, bare or in a complex, may bond to spectators, and not if one of its ligands is their like. Any other bond to one counts as another species, and so as another step. Whether such a layer would form, or last at a process's temperature, isn't tested here. Each reactant and product is at its lowest found, in a cell of its own with the whole layer. But Co(iPr-amd)2* was sought by landing the free molecule, so a lower form may lie behind a barrier. A path may pass through such a form, and the values still count from the given one.", "the_layer_alone_in_rev-vdW-DF2": {"copies_by_their_bonds": {"N to 1 Co and 1 Si": 3}}, "search": "The learned potential PET-MAD began 18 scans and 40 guesses with the bonds half made, tried tops in 64 further arrangements of the spectators, and refined the lowest. A further search put DFT's top on the clean face among the spectators. Another search began from a low pose of Co(iPr-amd)2* that DFT had relaxed. DFT tried only the lowest few paths, and a lower one may exist. Moves between sites, of the spectators too, are taken to be faster than the step.", "known_errors": ["Against 15 barriers of small molecules on Ru, Rh, Ir and NiAl, derived from measurements (three are those of functionals that match molecular beams, one of them RPBE), the mean absolute error was 0.41 eV (46% of the mean size) in rev-vdW-DF2, 0.50 (55%) in r²SCAN+rVV10, 0.35 (39%) in optB88-vdW and 0.16 (18%) in RPBE. On average rev-vdW-DF2 put the 7 from the gas 0.56 eV (77%) too low, the 5 splittings on the surface 0.29 eV (31%) too low and the 3 recombinations 0.28 eV (22%) too high. In rev-vdW-DF2, 29 differences between them of over 0.2 eV (0.87 on average) were 58% off, and 86% had the right sign. So rev-vdW-DF2 missed our pass mark (0.2 eV and 25%, with differences under 50% off and 85% right in sign). RPBE met it. Trends between faces are barely tested. No measured case had a halogen, a precursor or a large ligand, or was on Mo or a silicide.", "In all 26 whole reactions that were checked against tabulated enthalpies (of metal halides, carbonyls and RuO₄), all four methods put the way from the gaseous precursor to the film too far uphill, by a mean 1.6 to 1.9 eV a molecule (47% to 57% of the mean size). Their spread doesn't show this error, and how it's shared among the steps is unknown.", "That check is of clean faces. Among spectators only two values were checked, water's binding among O on Ru and CO's barrier to burning among O on Rh (with 0.44 of a layer, against the measured 0.5), and the mean absolute error was 0.18 eV (20% of the mean size) in rev-vdW-DF2, 0.33 (37%) in r²SCAN+rVV10, 0.18 (21%) in optB88-vdW and 0.27 (30%) in RPBE. These are too few for a pass.", "A lower arrangement may exist. A fragment that is no step's reactant has seldom had such a start.", "Of 161 random states and tops on covered faces, a search twice as long from another seed found one lower by over 0.1 eV for 29 (18%), by 1.12 eV at most, and only a higher one for 25. It found one for 1 of the 2 that had none.", "In 14 random cases with no spin in the narrower cells, VASP's r²SCAN+rVV10 gave the saddles' heights over their two ends within 0.008 eV of this program's on average (1.0% of their mean size), and 0.04 eV at worst."], "outcome": "On the lowest proposed path DFT couldn't converge this step's saddle, so the barrier is only an estimate, which may be too high or too low. The top is no stationary point: DFT relaxed it with its reacting coordinates held where PET-MAD's path was highest, and with springs on any other bond within the adsorbate that was about to part. ", "top_above_the_reactants_eV": {"clean": {"rev-vdW-DF2": 0.52, "r²SCAN+rVV10": 0.49, "optB88-vdW": 0.62, "RPBE": 0.63}}, "top_above_the_free_molecule_eV": {"clean": {"rev-vdW-DF2": -3.83, "r²SCAN+rVV10": -3.5, "optB88-vdW": -3.81, "RPBE": 0.37}}, "entrance": "PET-MAD pressed the molecule through the layer onto the slab and lifted it off in several ways, and DFT relaxed only the highest point of the lowest one or two, with the height of its centre held and springs that keep its bonds from stretching far, which can raise it. A point whose layer then moved by over 0.8 Å is passed over, so the easiest way in may be lower. It lay 3.4 Å from the slab, and at -0.48 eV against the free molecule in rev-vdW-DF2. So no clear barrier over the gas was seen, but the potential may hide one further in. The layer moved by up to 0.5 Å in that relaxation, so a point further in may lie higher.", "in_rev-vdW-DF2": {"apart": {"Co(iPr-amd)2*": "Co to 3 Co and 2 Si; N to 1 Si; N to 1 Co (×2)"}, "at_the_top": {"bonds_to_the_slab_Å": {"Co1–Si(s)": [2.26, 2.29], "Co1–Co(s)": [2.56, 2.62, 2.69], "N7–Si(s)": [1.89], "C10–Co(s)": [2.05], "H12–Co(s)": [1.45], "N18–Co(s)": [2.03], "N45–Co(s)": [2.0]}, "own_bonds_Å": {"C2–C6": 1.52, "C6–N7": 1.34, "N7–C8": 1.49, "C8–C10": 1.54, "C8–C14": 1.54, "Co1–N18": 2.19, "C6–N18": 1.37, "N18–C19": 1.51, "C19–C21": 1.52, "C19–C25": 1.54, "C29–C33": 1.52, "Co1–N34": 1.92, "C33–N34": 1.35, "N34–C35": 1.48, "C35–C37": 1.54, "C33–N45": 1.33, "N45–C46": 1.48, "C46–C48": 1.55, "C46–C52": 1.54}, "bader_charge_e": -1.24, "bader_charges_e": {"Co1": 0.23, "C2": 0.02, "C6": 0.94, "N7": -1.37, "C8": 0.32, "C10": -0.14, "C14": 0.03, "N18": -1.03, "C19": 0.31, "C21": -0.0, "C25": -0.0, "C29": 0.01, "C33": 0.99, "N34": -1.08, "C35": 0.35, "C37": 0.02, "C41": 0.01, "N45": -1.08, "C46": 0.32, "C48": 0.01, "C52": 0.0}, "work_function_eV": {"the_layer_alone": 3.86, "with_it": 3.03}, "moment_of_the_cell_μB": 1.35, "wavenumbers_cm-1": "547i 73 81 90 98 103 111 118 126 139 143 147 157 160 170 175 178 183 196 202 205 214 220 243 249 255 266 269 283 303 307 322 324 329 341 352 356 376 407 410 424 427 433 444 450 456 481 504 511 531 568 588 596 611 680 717 775 781 798 799 814 852 886 900 910 913 922 927 933 944 951 963 981 985 1001 1005 1015 1027 1066 1088 1090 1092 1101 1114 1120 1127 1131 1155 1169 1177 1210 1283 1286 1292 1296 1308 1315 1323 1329 1339 1340 1345 1346 1348 1354 1360 1362 1366 1369 1404 1410 1412 1415 1418 1422 1429 1431 1432 1438 1441 1442 1444 1447 1452 1454 1457 1459 1471 1484 1488 1490 2138 2861 2874 2891 2892 2910 2912 2922 2930 2933 2938 2944 2956 2961 2963 2969 2976 2991 2994 3005 3008 3011 3019 3025 3030 3033 3037 3038 3040 3043 3054 3091 3128 3151", "to_the_nearest_spectators_Å": ["H26–H(l) 2.21", "N7–H(l) 2.32", "H11–C(l) 2.40"]}}, "notes": ["Each method takes the free molecule at its own lowest spin, with 1 unpaired electron in rev-vdW-DF2, but 3 in r²SCAN+rVV10 and 3 in RPBE. On the surface they all began from rev-vdW-DF2's spin, so one that favours another may bind it too weakly, by up to several tenths of an eV.", "Past the top further bonds part, to give Co(iPr-amd)* + CH3CH(CH2)NC(CH3)NCH(CH3)CH3* + H*, so the path doesn't end at the equation's products.", "In RPBE the reactant lies above the free molecule at this structure, so barriers and rates from that state mean little there."], "doubts": ["Some of these results are doubtful; see the notes after them."], "notes_on_the_results": {"doubts": ["Co(iPr-amd)2* has a moment, but r²SCAN+rVV10 would make the whole slab a magnet. So that method ran without spin, and its energy includes rev-vdW-DF2's change with spin, of -0.04 eV.", "Co(iPr-amd)2* on the clean face has a moment, but r²SCAN+rVV10 would make the whole slab a magnet. So that method ran without spin, and its energy includes rev-vdW-DF2's change with spin, of -0.08 eV.", "The top has a moment, but r²SCAN+rVV10 would make the whole slab a magnet. So that method ran without spin, and its energy includes rev-vdW-DF2's change with spin, of -0.06 eV.", "The clean face's top has a moment, but r²SCAN+rVV10 would make the whole slab a magnet. So that method ran without spin, and its energy includes rev-vdW-DF2's change with spin, of -0.06 eV.", "Another path has a saddle in rev-vdW-DF2, at +0.95 eV from this top."]}, "run_times": ["a search for a fragment's layers with the learned potential PET-MAD (218 atoms): 4,322 s on 16 vCPUs (AMD EPYC).", "anneals by molecular dynamics, and relaxations with a learned potential, and not DFT (155 atoms): 152 s on one shared H100.", "relaxations with a learned potential, and not DFT (155 atoms): 2 s on one shared H100.", "rev-vdW-DF2 relaxation of a slab in our DFT code, 4 runs (155 atoms): 163 to 366 s each on 16 vCPUs (AMD EPYC, Intel Xeon).", "rev-vdW-DF2 single point on a slab in our DFT code, with a search for lower electronic states, 5 runs (155 to 210 atoms): 54 to 2,830 s each on 16 vCPUs (AMD EPYC, Intel Xeon).", "a search for a fragment's poses with the learned potential PET-MAD (183 atoms): 3,096 s on 16 vCPUs (AMD EPYC).", "a search for a step's saddles with the learned potential PET-MAD, 4 runs (183 to 210 atoms): 933 to 3,844 s each on 16 vCPUs (AMD EPYC, Intel Xeon).", "a search for a fragment's poses among spectators with the learned potential PET-MAD (210 atoms): 3,593 s on 16 vCPUs (AMD EPYC).", "rev-vdW-DF2 search for a saddle and its ends in our DFT code, with the learned potential PET-MAD choosing the steps, 2 runs (210 atoms): 1,520 to 22,508 s each on 16 vCPUs (AMD EPYC, Intel Xeon).", "r²SCAN+rVV10 single point on a slab in our DFT code, with a search for lower electronic states, 2 runs (155 to 210 atoms): 492 to 503 s each on 16 vCPUs (Intel Xeon).", "optB88-vdW single point on a slab in our DFT code, with a search for lower electronic states, 2 runs (155 to 210 atoms): 67 to 1,205 s each on 16 vCPUs (AMD EPYC, Intel Xeon).", "RPBE single point on a slab in our DFT code, with a search for lower electronic states, 2 runs (155 to 210 atoms): 42 to 602 s each on 16 vCPUs (AMD EPYC).", "rev-vdW-DF2 force constants of an adsorbate by finite differences in our DFT code, 10 runs (210 atoms): 2,594 to 4,573 s each on 16 vCPUs (Intel Xeon)."]}